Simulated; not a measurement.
{"formula": "Cu2C3N3H5I2", "space_group": "P-1", "property": "Bader charges", "method": {"name": "r²SCAN+rVV10, with Bader's analysis of the density", "program": "our DFT code", "known_error": "In our tests on over 100 crystals, our DFT code's and VASP's mean charges of an element differed by 0.01 e in the median, and by about 0.3 e at most, in perchlorates, where our DFT code's match a calculation with all the electrons."}, "notes": ["Sites are numbered by element in the order of the structure's list, and are given only where an element's atoms differ by 0.05 e or more.", "A Bader charge is not an oxidation state: in a salt it's usually smaller, and in an alloy it also counts how the atoms share the space.", "Our own script averages the atoms' charges, and gives any maximum of the density on a bond between two like atoms of a non-metal or metalloid to those atoms.", "The values leave out spin–orbit coupling.", "The remaining notes are on the crystal's structure and ground state.", "r²SCAN binds monovalent Cu in halides too weakly against divalent Cu and the metal, by 0.3 to 0.5 eV for each Cu atom in our tests against measurement. So it makes the real CuCl, CuBr and CuI unstable, and halides with less Cu too stable.", "r²SCAN+rVV10 puts Cu's and Ag's filled d levels too high, so such a compound's gap is typically 0.6 to 1.1 eV too narrow, and can close."], "structure": {"cell": {"a": 7.745, "b": 8.319, "c": 8.13, "alpha": 115.98, "beta": 97.9, "gamma": 105.73}, "sites": [["Cu", "2i", 0.0944, -0.0126, 0.1316], ["Cu", "2i", 0.3445, 0.0102, 0.9377], ["C", "2i", -0.0006, 0.3454, 0.6275], ["C", "2i", 0.1684, 0.7255, 0.51], ["C", "2i", 0.2902, 0.2656, 0.61], ["N", "2i", 0.0003, 0.1157, 0.3545], ["N", "2i", 0.0986, 0.2434, 0.5375], ["N", "2i", 0.1627, 0.8647, 0.6746], ["H", "2i", 0.0544, 0.4562, 0.7764], ["H", "2i", 0.2899, 0.6868, 0.5001], ["H", "2i", 0.3005, 0.1243, 0.5468], ["H", "2i", 0.3257, 0.3306, 0.765], ["H", "2i", 0.3843, 0.3577, 0.5711], ["I", "2i", 0.2331, 0.3052, 0.1072], ["I", "2i", 0.3428, 0.8327, 0.1316]], "relaxed_in": "r²SCAN+rVV10", "starting_structure": "a measured one from the Crystallography Open Database"}, "values": {"mean_charges_e": {"Cu": 0.45, "C": 0.41, "N": -0.58, "H": 0.11, "I": -0.45}, "charges_of_unlike_sites_e": {"C1": 0.42, "C2": 0.49, "C3": 0.3, "N1": -0.18, "N2": -0.85, "N3": -0.72, "H1": 0.17, "H2": 0.12, "H3": 0.09, "H4": 0.1, "H5": 0.07}, "mean_basin_volumes_Å3": {"Cu": 14.2, "C": 10.5, "N": 10.8, "H": 6.6, "I": 44.5}}, "ground_state": {"method": "r²SCAN+rVV10", "program": "our DFT code", "energy_above_hull_meV_per_atom": 226, "magnetic_order": "none"}, "run_times": {"this_property": ["Our DFT code, r²SCAN+rVV10 single point with Bader charges (30 atoms, 100 k-points): 48 s on 16 vCPUs (AMD EPYC)."]}}